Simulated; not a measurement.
{"title": "On β-ZrF₄(100), SiFCl₃ hands one Cl to one Zr atom, and leaves with one of the surface's halogen atoms", "sort": "barrier of a ligand exchange", "process": "A model of a step in thermal atomic layer etching. Materials and reagents are varied systematically, so this pair needn't be a known or workable etch.", "equation": "F* + SiFCl₃ → Cl* + SiF₂Cl₂", "notation": "A star marks what is bound to the surface. Each gas is the one written molecule, though some would condense or form dimers, as those of Al and Ga do strongly.", "surface": "β-ZrF₄(100). The reacting atom is one of the top Zr atoms, chosen for its low coordination. It starts with 6 F as neighbours, of which 1 F is terminal. Only paths that hand the ligand to that atom were searched.", "series": [{"series": "On fluorides and fluorinated surfaces, SiFCl₃ hands one Cl to a metal atom, and leaves with one of the surface's halogen atoms", "what_changes": "the surface", "here": "β-ZrF₄(100)"}, {"series": "On β-ZrF₄(100), a reagent hands one Cl to one Zr atom, and leaves with one of the surface's halogen atoms", "what_changes": "the reagent", "here": "SiFCl₃"}, {"series": "On β-ZrF₄(100), a compound of Si hands one Cl to one Zr atom, and leaves with one of the surface's halogen atoms", "what_changes": "the ligands that stay", "here": "SiFCl₃"}], "method": {"slab": "The slab was cut from the crystal, at r²SCAN+rVV10's lattice, as a stoichiometric and nonpolar one whose ending the learned potential PET-MAD chose. Both its sides were relaxed in r²SCAN+rVV10 before its lowest atoms were held. For this record DFT relaxed all but the 54 held atoms of the slab's 160 (Zr₃₂F₁₂₈), in a periodic cell of 12.59 by 12.59 Å at 75° (1.54 nm²) that is 30 Å high.", "dft": "Plane-wave PAW DFT, with a cutoff of 570 eV (around which the plane waves fade out), the Γ point alone, Gaussian smearing of 0.02 eV and a dipole correction. Each gas is one molecule in a box, at the same cutoff. Structures were converged on r²SCAN+rVV10's own forces, to 0.03 eV/Å unless a doubt says otherwise, by our optimiser, in which a learned potential only chooses the next point. Each energy is then a single point with a search for lower electronic states, magnetic ones included. The values in HSE06-D3(BJ), rev-vdW-DF2, RPBE and ωB97M-V are such single points on r²SCAN+rVV10's structures, and not those methods' own minima or saddles. RPBE has no dispersion term, so can put a state that dispersion binds, as it does a large adsorbed molecule, far too high.", "search": "Paths were searched with the potential PET-MAD (PET-MAD-S 1.6, learned from r²SCAN without spin), with D3(BJ) added. From 45 choices of reacting atoms it relaxed 224 poses with the bonds half made, tried to climb from 33 of them to saddles, and drove the bonds from 20 other starts, and found 28 paths, repeats included. The choices were of these sorts: Si goes to a terminal F of the same Zr atom; Si goes to a terminal F that isn't bonded to that Zr atom; Si goes to a bridging F of the same Zr atom; Si goes to a bridging F that isn't bonded to that Zr atom. 7 of the lowest paths were then tried in DFT. The record gives one that runs downhill from the gas if there is one, and otherwise the lowest, preferring those without side reactions. Each saddle has a negative curvature in DFT, and was followed down on both sides. A lower path, or another reaction altogether, may exist. Any barrier between the gas and the path's start wasn't searched for in DFT. Where a path's products lie above its saddle, it was ranked mostly by their energy in the potential. The potential also searched for deeper bound states, from about 30 starts in which the ligand had already passed. In r²SCAN+rVV10, none had a rise to the products over 0.1 eV above the path's largest.", "zero_point_terms": "They are harmonic, from the vibrations of 14 atoms at and around the reacting bonds, with all the others held.", "warnings": "The optimiser's points go through the program's interface for dynamics, which can warn of a trajectory's energy whenever the search jumps to an unrelated structure. A real change of electronic state at a given structure shows against its single point, and is then listed as a doubt."}, "known_errors": ["This sort missed our check against the temperatures at which chlorosilanes begin to exchange Cl for F on fluoride powders, which tests only an order. Over 14 cases, the path's highest point over the free reagent in r²SCAN+rVV10 put 16 of 22 like pairs (73%) in the measured order, where the mark was 75% and chance gives 50%. No other reagent or sort of surface was tested. Si(CH₃)₄, which doesn't react, lay above SiCl₄ on 5 of the 5 fluorides that have both values, where the mark was 5 of 6. No single step's measured barrier was found.", "A search with twice the effort and another seed led DFT to a highest saddle or a product over 0.1 eV lower in 8 of 28 repeated cases (by up to 1.19 eV), and to another sort of outcome in 3. On bare oxides alone, it found a lower one in 4 of 7. A finer k-mesh changed 14 cases' energies by 0.003 eV on average (0.4% of their mean size), and by at most 0.01.", "Molecules and crystals passed our check of the changes between like cases, against measured or tabulated enthalpies, which include the vibrations that these energies lack. r²SCAN+rVV10's mean errors, with their shares of the enthalpies' mean size, were 0.17 eV (5%) for 19 sublimations of halides, 0.10 eV (9%) for 13 gaseous dimers and adducts, 0.31 eV (33%) for 9 gas reactions that each exchange two to four F for Cl (half of it from InF₃ alone) and 0.33 eV (35%) for 4 reactions that form gaseous acetylacetonates. In the first two groups its values mostly lie above the enthalpies. On r²SCAN+rVV10's structures the four shares were 4, 8, 50 and 52% in HSE06-D3(BJ); 11, 10, 39 and 46% in rev-vdW-DF2; 43, 42, 41 and 53% in RPBE; 4, 5, 35 and 24% in ωB97M-V.", "Energies are electronic ones, extrapolated to no smearing, with no zero-point, thermal or entropy terms and no spin–orbit coupling. They hold for this slab and coverage, and the slab's size wasn't varied for this case."], "doubts": ["Some of these results are doubtful; see the notes after them."], "reacting_bonds": {"site_and_mechanism": "Si goes to a terminal F that isn't bonded to that Zr atom", "bonds_to_form": ["Cl164–Zr25", "Si161–F142"], "bonds_to_break": ["Si161–Cl164"], "bonds_free_to_break_or_stay": ["F142–Zr21"]}, "outcome": "One saddle was found on the path.", "values": [{"quantity": "barrier", "definition": "The energy of the saddle less that of the adsorbed complex. The path itself starts 0.35 eV above the latter, and no barrier between those two was calculated.", "eV": {"r²SCAN+rVV10": 0.91, "HSE06-D3(BJ)": 0.95, "rev-vdW-DF2": 0.97, "RPBE": 1.29, "ωB97M-V": 0.93}, "agreement": "The slab's 4 methods with dispersion span 0.06 eV, or 7% of r²SCAN+rVV10's value.", "zero_point_term_to_add_eV": {"r²SCAN+rVV10": 0.0}}, {"quantity": "saddle's energy from the gas", "definition": "The energy of the saddle less that of the reactants apart. It's negative where the saddle lies below the gas's level.", "eV": {"r²SCAN+rVV10": 0.17, "HSE06-D3(BJ)": 0.26, "rev-vdW-DF2": 0.48, "RPBE": 1.71, "ωB97M-V": 0.19}, "agreement": "The slab's 4 methods with dispersion agree on the sign, and span 0.31 eV, or 182% of r²SCAN+rVV10's value. RPBE, without dispersion, has the same sign as r²SCAN+rVV10.", "zero_point_term_to_add_eV": {"r²SCAN+rVV10": 0.03}}, {"quantity": "reverse barrier", "definition": "The energy of the saddle less that of the path's end.", "eV": {"r²SCAN+rVV10": 0.84, "HSE06-D3(BJ)": 0.83, "rev-vdW-DF2": 0.82, "RPBE": 1.05, "ωB97M-V": 0.83}, "agreement": "The slab's 4 methods with dispersion span 0.02 eV, or 2% of r²SCAN+rVV10's value.", "zero_point_term_to_add_eV": {"r²SCAN+rVV10": -0.01}}, {"quantity": "largest rise", "definition": "Each method's own largest rise from one state to a later one, between the reactants and the products, among the states that it calculated. In r²SCAN+rVV10 it's from the adsorbed complex to the saddle.", "eV": {"r²SCAN+rVV10": 0.91, "HSE06-D3(BJ)": 0.95, "rev-vdW-DF2": 0.97, "RPBE": 1.71, "ωB97M-V": 0.93}, "agreement": "The slab's 4 methods with dispersion span 0.06 eV, or 7% of r²SCAN+rVV10's value.", "zero_point_term_to_add_eV": {"r²SCAN+rVV10": 0.0}}, {"quantity": "adsorption energy", "definition": "The energy of the adsorbed complex less that of the reactants apart. It's negative where the gas binds, before it reacts. Only places near the reacting sites were searched.", "eV": {"r²SCAN+rVV10": -0.74, "HSE06-D3(BJ)": -0.7, "rev-vdW-DF2": -0.5, "RPBE": 0.43, "ωB97M-V": -0.74}, "agreement": "The slab's 4 methods with dispersion agree on the sign, and span 0.24 eV, or 32% of r²SCAN+rVV10's value. RPBE, without dispersion, has the opposite sign to r²SCAN+rVV10.", "zero_point_term_to_add_eV": {"r²SCAN+rVV10": 0.03}}, {"quantity": "reaction energy", "definition": "The energy of the products apart less that of the reactants apart. It's negative where the step releases energy. The surface after was relaxed from this path's end, and may not be in its lowest form.", "eV": {"r²SCAN+rVV10": 0.03, "HSE06-D3(BJ)": 0.06, "rev-vdW-DF2": 0.13, "RPBE": 0.31, "ωB97M-V": 0.07}, "agreement": "The slab's 4 methods with dispersion agree on the sign, and span 0.10 eV.", "zero_point_term_to_add_eV": {"r²SCAN+rVV10": 0.02}}, {"quantity": "reaction energy before anything leaves", "definition": "The energy of the path's end less that of the reactants apart.", "eV": {"r²SCAN+rVV10": -0.67, "HSE06-D3(BJ)": -0.57, "rev-vdW-DF2": -0.34, "RPBE": 0.66, "ωB97M-V": -0.64}, "agreement": "The slab's 4 methods with dispersion agree on the sign, and span 0.33 eV, or 49% of r²SCAN+rVV10's value. RPBE, without dispersion, has the opposite sign to r²SCAN+rVV10.", "zero_point_term_to_add_eV": {"r²SCAN+rVV10": 0.04}}, {"quantity": "desorption energy of what leaves", "definition": "The energy of the products apart less that of the path's end. It includes the surface's relaxation afterwards, and no barrier to it was searched for.", "eV": {"r²SCAN+rVV10": 0.7, "HSE06-D3(BJ)": 0.63, "rev-vdW-DF2": 0.47, "RPBE": -0.35, "ωB97M-V": 0.71}, "agreement": "The slab's 4 methods with dispersion agree on the sign, and span 0.24 eV, or 34% of r²SCAN+rVV10's value. RPBE, without dispersion, has the opposite sign to r²SCAN+rVV10.", "zero_point_term_to_add_eV": {"r²SCAN+rVV10": -0.03}}, {"quantity": "reaction energy once the surface has settled", "definition": "The same equation's energy, with the surface after in the lowest form that a separate search found for the ligand on that atom. It was relaxed by DFT, at a cutoff of 570 eV throughout, and no path to it was calculated. This record's doubts don't cover that form.", "eV": {"r²SCAN+rVV10": -0.3, "rev-vdW-DF2": -0.22, "RPBE": -0.09, "HSE06-D3(BJ)": -0.28, "ωB97M-V": -0.26}, "agreement": "The slab's 4 methods with dispersion agree on the sign, and span 0.08 eV, or 27% of r²SCAN+rVV10's value. RPBE, without dispersion, has the same sign as r²SCAN+rVV10."}], "rate_constants": {"about": "log₁₀ of rates in s⁻¹ over one saddle at one site, by harmonic transition-state theory. Each takes its method's energies, and r²SCAN+rVV10's quantum vibrations of the atoms that the zero-point terms cover, with those under 50 cm⁻¹ raised to that. The spread is that of the methods with dispersion. It isn't the whole error, since tunnelling, other paths, anharmonic motion and the other atoms' entropy are left out. None is given where a barrier is too low for the theory, or from a molecule that the method binds by under 3kT. They haven't been checked against measurements, and aren't rates of growth or etching.", "tables": [{"of": "From the gas over the saddle. It's for a free site and an ideal gas at 1 Torr, and holds while adsorbed molecules mostly desorb again. None is given where they would mostly fill the site.", "rates": [{"celsius": 150, "log10_per_second": {"r²SCAN+rVV10": -3.2, "HSE06-D3(BJ)": -4.2, "rev-vdW-DF2": -6.9, "RPBE": -21.6, "ωB97M-V": -3.5}, "spread_in_decades": 3.7}, {"celsius": 250, "log10_per_second": {"r²SCAN+rVV10": -2.7, "HSE06-D3(BJ)": -3.5, "rev-vdW-DF2": -5.6, "RPBE": -17.5, "ωB97M-V": -2.9}, "spread_in_decades": 2.9}, {"celsius": 350, "log10_per_second": {"r²SCAN+rVV10": -2.3, "HSE06-D3(BJ)": -2.9, "rev-vdW-DF2": -4.7, "RPBE": -14.7, "ωB97M-V": -2.4}, "spread_in_decades": 2.4}]}, {"of": "From the adsorbed complex over the saddle. The molecule can desorb instead, so this doesn't rank gases by how readily they react.", "rates": [{"celsius": 150, "log10_per_second": {"r²SCAN+rVV10": 0.8, "HSE06-D3(BJ)": 0.3, "rev-vdW-DF2": 0.0, "RPBE": null, "ωB97M-V": 0.5}, "spread_in_decades": 0.8}, {"celsius": 250, "log10_per_second": {"r²SCAN+rVV10": 2.9, "HSE06-D3(BJ)": 2.5, "rev-vdW-DF2": 2.2, "RPBE": null, "ωB97M-V": 2.7}, "spread_in_decades": 0.7}, {"celsius": 350, "log10_per_second": {"r²SCAN+rVV10": 4.3, "HSE06-D3(BJ)": 3.9, "rev-vdW-DF2": 3.8, "RPBE": null, "ωB97M-V": 4.1}, "spread_in_decades": 0.5}]}, {"of": "Backwards from the path's end over the saddle. The molecule can desorb instead, so this doesn't rank gases by how readily they react.", "rates": [{"celsius": 150, "log10_per_second": {"r²SCAN+rVV10": 1.8, "HSE06-D3(BJ)": 2.0, "rev-vdW-DF2": 2.1, "RPBE": null, "ωB97M-V": 2.0}, "spread_in_decades": 0.3}, {"celsius": 250, "log10_per_second": {"r²SCAN+rVV10": 3.7, "HSE06-D3(BJ)": 3.9, "rev-vdW-DF2": 3.9, "RPBE": null, "ωB97M-V": 3.8}, "spread_in_decades": 0.2}, {"celsius": 350, "log10_per_second": {"r²SCAN+rVV10": 5.0, "HSE06-D3(BJ)": 5.1, "rev-vdW-DF2": 5.2, "RPBE": null, "ωB97M-V": 5.1}, "spread_in_decades": 0.2}]}]}, "states": {"about": "All of these are r²SCAN+rVV10's, unless a key names another method. An atom's number is its place in the cell, and a bonded neighbour is any atom within about 1.3 times the sum of the covalent radii, which at a saddle can be a mere contact. Energies count from the surface before the step, with any arriving gas far away. An imaginary wavenumber is from DFT's curvature along a direction that the optimiser's model gave, so its size is a lower limit. A slab's gap and edges are those of the whole thin slab at its k-points, surface states and underside included, so they aren't the material's own. Where a molecule has no bound empty level, its LUMO is a state of its box. The dipole is the whole cell's, and is positive where its positive end is on top.", "in_order": [{"state": "the surface before the step", "is": "a minimum", "lengths_Å": {"F142–Zr21": 1.91}, "bonded_neighbours_Å": {"Zr21": "F141 1.88, F142 1.91, F114 2.12, F111 2.14, F127 2.17, F110 2.21, F128 2.25", "Zr25": "F143 1.88, F133 2.02, F110 2.03, F119 2.04, F124 2.05, F116 2.12", "F142": "Zr21 1.91"}, "bader_charges_e": {"Zr21": 2.87, "Zr25": 2.88, "F142": -0.69}, "gap_eV": {"r²SCAN+rVV10": 5.56, "HSE06-D3(BJ)": 7.06}, "band_edges_from_the_vacuum_eV": {"r²SCAN+rVV10": {"highest_filled": -10.82, "lowest_empty": -5.26}, "HSE06-D3(BJ)": {"highest_filled": -11.98, "lowest_empty": -4.92}}, "dipole_e_Å": 0.01}, {"state": "the arriving gas", "is": "a molecule of SiCl₃F", "lengths_Å": {"Si161–Cl164": 2.01}, "bonded_neighbours_Å": {"Si161": "F162 1.57, Cl163 2.01, Cl165 2.01, Cl164 2.01", "Cl164": "Si161 2.01"}, "bader_charges_e": {"Si161": 3.14, "Cl164": -0.76}, "homo_lumo_gap_eV": {"r²SCAN+rVV10": 7.46, "HSE06-D3(BJ)": 8.19}}, {"state": "the adsorbed complex", "is": "a minimum off the path, the lowest that was found with the gas whole, which may lie at another site", "energy_eV": -0.74, "lengths_Å": {"Si161–Cl164": 1.99, "F162–Zr25": 2.38, "Si161–Zr25": 3.78}, "bonded_neighbours_Å": {"Zr25": "F143 1.88, F133 2.05, F119 2.05, F110 2.07, F124 2.07, F116 2.09, F162 2.38", "Si161": "F162 1.64, Cl164 1.99, Cl165 2.00, Cl163 2.00", "F162": "Si161 1.64, Zr25 2.38", "Cl164": "Si161 1.99"}, "bader_charges_e": {"Zr25": 2.9, "Si161": 3.13, "F162": -0.87, "Cl164": -0.73, "sum over the atoms from the gas": 0.05}, "gap_eV": {"r²SCAN+rVV10": 4.05, "HSE06-D3(BJ)": 5.08}, "dipole_e_Å": 0.4, "other_bonds_since_the_reactants": "Zr25–F162 formed"}, {"state": "the path's start", "is": "a minimum", "energy_eV": -0.39, "lengths_Å": {"Cl164–Zr25": 2.86, "Si161–F142": 3.43, "Si161–Cl164": 2.08, "F142–Zr21": 1.92}}, {"state": "the saddle", "is": "a saddle", "energy_eV": 0.17, "lengths_Å": {"Cl164–Zr25": 2.62, "Si161–F142": 1.79, "Si161–Cl164": 2.39, "F142–Zr21": 2.14}, "angles_deg": {"Si161–Cl164–Zr25": 116, "Cl164–Si161–F142": 78, "Zr21–F142–Si161": 147}, "imaginary_wavenumber_per_cm": 73, "bonded_neighbours_Å": {"Zr21": "F141 1.88, F111 2.05, F114 2.07, F110 2.07, F127 2.13, F142 2.14, F128 2.20", "Zr25": "F143 1.88, F119 2.06, F116 2.07, F133 2.09, F110 2.11, F124 2.16, Cl164 2.62", "F142": "Si161 1.79, Zr21 2.14", "Si161": "F162 1.59, F142 1.79, Cl163 2.01, Cl165 2.04, Cl164 2.39", "Cl164": "Si161 2.39, Zr25 2.62"}, "bader_charges_e": {"Zr21": 2.9, "Zr25": 2.85, "F142": -0.85, "Si161": 3.16, "Cl164": -0.67}, "gap_eV": {"r²SCAN+rVV10": 3.43, "HSE06-D3(BJ)": 4.51}, "dipole_e_Å": -0.11}, {"state": "the path's end", "is": "a minimum", "energy_eV": -0.67, "lengths_Å": {"Cl164–Zr25": 2.36, "Si161–F142": 1.63, "Si161–Cl164": 3.67, "F142–Zr21": 2.39}, "bonded_neighbours_Å": {"Zr21": "F141 1.88, F110 2.01, F111 2.03, F114 2.06, F127 2.10, F128 2.17, F142 2.39", "Zr25": "F143 1.91, F133 2.11, F116 2.13, F119 2.16, F124 2.18, F110 2.19, Cl164 2.36", "F142": "Si161 1.63, Zr21 2.39", "Si161": "F162 1.56, F142 1.63, Cl165 1.99, Cl163 1.99", "Cl164": "Zr25 2.36"}, "bader_charges_e": {"Zr21": 2.89, "Zr25": 2.8, "F142": -0.87, "Si161": 3.23, "Cl164": -0.61}, "gap_eV": {"r²SCAN+rVV10": 3.63, "HSE06-D3(BJ)": 4.65}, "dipole_e_Å": 0.4}, {"state": "the surface after the step", "is": "a minimum", "lengths_Å": {"Cl164–Zr25": 2.34}, "bonded_neighbours_Å": {"Zr21": "F141 1.88, F110 1.98, F111 2.01, F114 2.05, F128 2.11, F127 2.12", "Zr25": "F143 1.91, F133 2.09, F124 2.14, F116 2.17, F119 2.18, F110 2.32, Cl164 2.34", "Cl164": "Zr25 2.34"}, "bader_charges_e": {"Zr21": 2.88, "Zr25": 2.79, "Cl164": -0.58}, "gap_eV": {"r²SCAN+rVV10": 3.6, "HSE06-D3(BJ)": 4.62}, "band_edges_from_the_vacuum_eV": {"r²SCAN+rVV10": {"highest_filled": -8.87, "lowest_empty": -5.27}, "HSE06-D3(BJ)": {"highest_filled": -9.55, "lowest_empty": -4.93}}, "dipole_e_Å": 0.0}, {"state": "the leaving gas", "is": "a molecule of SiCl₂F₂", "lengths_Å": {"Si161–F142": 1.57}, "bonded_neighbours_Å": {"F142": "Si161 1.57", "Si161": "F142 1.57, F162 1.57, Cl163 2.01, Cl165 2.01"}, "bader_charges_e": {"F142": -0.85, "Si161": 3.23}, "homo_lumo_gap_eV": {"r²SCAN+rVV10": 8.04, "HSE06-D3(BJ)": 8.62}}]}, "structures": {"about": "Positions in Å of the reacting groups and the atoms that hold them, with the vacuum along +z. The minima and saddles are r²SCAN+rVV10's. The slab is periodic in its plane, so two bonded atoms may be printed a cell apart.", "the path's start": "Zr21 6.02 9.58 17.93; Zr25 2.58 11.85 17.95; F110 4.45 11.02 18.20; F111 6.70 11.47 17.15; F114 7.42 9.15 16.44; F116 3.47 12.88 16.40; F119 0.64 11.61 17.40; F124 2.63 10.39 16.42; F127 4.85 9.27 16.13; F128 7.11 7.67 18.45; F133 1.83 13.76 18.14; F141 6.87 10.14 19.52; F142 4.66 8.39 18.59; F143 2.70 12.08 19.82; Si161 2.40 9.08 21.08; F162 1.34 9.86 21.93; Cl163 4.22 9.81 21.43; Cl164 1.81 9.35 19.10; Cl165 2.26 7.12 21.41", "the saddle": "Zr21 6.08 9.72 17.91; Zr25 2.58 11.88 17.95; F110 4.55 11.11 18.08; F111 6.74 11.46 17.06; F114 7.39 9.19 16.39; F116 3.48 12.91 16.40; F119 0.64 11.53 17.35; F124 2.72 10.45 16.33; F127 4.77 9.02 16.38; F128 6.77 7.68 18.33; F133 1.60 13.72 17.98; F141 7.22 10.10 19.34; F142 4.61 8.81 19.17; F143 3.05 12.50 19.66; Si161 3.73 8.86 20.73; F162 2.46 8.66 21.65; Cl163 4.66 10.50 21.43; Cl164 2.06 9.63 19.21; Cl165 4.65 7.09 21.20", "the path's end": "Zr21 6.08 9.65 17.93; Zr25 2.64 11.97 17.93; F110 4.46 10.79 18.26; F111 6.71 11.46 17.26; F114 7.44 9.23 16.44; F116 3.32 12.81 16.09; F119 0.69 11.64 17.07; F124 2.76 10.35 16.48; F127 4.81 8.93 16.42; F128 6.79 7.64 18.35; F133 1.48 13.72 18.15; F141 6.90 9.95 19.60; F142 4.53 8.43 19.28; F143 3.89 13.20 18.68; Si161 4.09 8.12 20.82; F162 2.59 7.74 20.71; Cl163 4.40 9.77 21.89; Cl164 1.79 10.78 19.78; Cl165 5.19 6.59 21.47"}, "notes_on_the_results": {"doubts": ["This path leaves the surface 0.33 eV above its lowest form, so its reaction energy, and any rise to its products, overstate what the exchange has to cost."]}, "run_times": ["search for a molecule's low forms with the learned potential OrbMol-v2, 2 runs (5 atoms): 13 to 18 s each on 8 vCPUs (AMD EPYC).", "search for the step's paths with the learned potential PET-MAD and D3(BJ) (165 atoms): 6,478 s on 16 vCPUs (Intel Xeon).", "r²SCAN+rVV10 relaxation, with the learned potential PET-MAD choosing the steps, 11 runs (160 to 165 atoms): 44 to 208 s each on 16 vCPUs (AMD EPYC, Intel Xeon).", "r²SCAN+rVV10 single point, with a search for lower electronic states, 14 runs (160 to 165 atoms): 111 to 285 s each on 16 vCPUs (AMD EPYC, Intel Xeon 6975P-C).", "r²SCAN+rVV10 relaxation of a molecule in the DFT code, with the learned potential PET-MAD choosing the steps, 3 runs (5 atoms): 28 to 96 s each on 8 vCPUs (AMD EPYC, Intel Xeon).", "r²SCAN+rVV10 single point of a molecule in the DFT code, with a search for lower electronic states, 5 runs (5 atoms): 28 to 48 s each on 8 vCPUs (AMD EPYC, Intel Xeon).", "r²SCAN+rVV10 search for saddles and their ends in the DFT code, with the learned potential PET-MAD choosing the steps (165 atoms): 1,784 s on 16 vCPUs (AMD EPYC).", "rev-vdW-DF2 single point of a molecule in the DFT code, with a search for lower electronic states, 4 runs (5 atoms): 18 to 35 s each on 8 vCPUs (AMD EPYC, Intel Xeon).", "RPBE single point of a molecule in the DFT code, with a search for lower electronic states, 4 runs (5 atoms): 12 to 45 s each on 8 vCPUs (AMD EPYC, Intel Xeon).", "HSE06-D3(BJ) single point of a molecule in the DFT code, with a search for lower electronic states, 4 runs (5 atoms): 27 to 98 s each on 8 vCPUs (AMD EPYC, Intel Xeon).", "ωB97M-V single point of a molecule in the DFT code, with a search for lower electronic states, 4 runs (5 atoms): 73 to 277 s each on 8 vCPUs (AMD EPYC, Intel Xeon).", "rev-vdW-DF2 single point, with a search for lower electronic states, 3 runs (160 atoms): 52 to 59 s each on 16 vCPUs (AMD EPYC).", "RPBE single point, with a search for lower electronic states, 3 runs (160 atoms): 42 to 49 s each on 16 vCPUs (AMD EPYC).", "HSE06-D3(BJ) single point, with a search for lower electronic states, 3 runs (160 atoms): 20 to 23 s each on one H200.", "ωB97M-V single point, with a search for lower electronic states, 3 runs (160 atoms): 55 to 68 s each on one H200.", "rev-vdW-DF2 single points on 4 structures in the DFT code, with a search for lower electronic states (165 atoms): 277 s on 16 vCPUs (AMD EPYC).", "RPBE single points on 4 structures in the DFT code, with a search for lower electronic states (165 atoms): 778 s on 16 vCPUs (Intel Xeon).", "HSE06-D3(BJ) single points on 4 structures in the DFT code, with a search for lower electronic states (165 atoms): 98 s on one H100.", "ωB97M-V single points on 4 structures in the DFT code, with a search for lower electronic states (165 atoms): 256 s on one H100.", "r²SCAN+rVV10 force constants by finite differences in the DFT code, 5 runs (160 to 165 atoms): 607 to 1,953 s each on 16 vCPUs (AMD EPYC, Intel Xeon 6975P-C).", "r²SCAN+rVV10 force constants by finite differences in the DFT code, 2 runs (5 atoms): 89 to 93 s each on 8 vCPUs (AMD EPYC).", "search for bound states with the learned potential PET-MAD and D3(BJ) (165 atoms): 358 s on 16 vCPUs (Intel Xeon).", "search for low forms with the learned potential PET-MAD and D3(BJ) (160 atoms): 1,865 s on 16 vCPUs (Intel Xeon).", "r²SCAN+rVV10 relaxation of a molecule in the DFT code, with the learned potential OrbMol-v2 choosing the steps, 2 runs (5 atoms): 16 to 32 s each on 16 vCPUs (AMD EPYC)."]}